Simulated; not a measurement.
{"step": "cyclo[C(CH2CH3)CH2CH2CH2CH]* → cyclo[C(CH2CH3)CH2CH2CHCH]* + H*", "face": "Ru(10-15)", "about": "Part of a network of reactions for the thermal atomic layer deposition of Ru on itself. The slab was cut from the crystal at rev-vdW-DF2's lattice (a = 2.711, c = 4.276 Å), and is 7.2 Å thick, with its lowest 50% of atoms held. It has narrow (0001) terraces, between steps of both close-packed sorts. In rev-vdW-DF2's tests of this slab with Cl, CO and an adatom, a finer k-mesh than the energies' moved an energy of adsorption by up to 0.01 eV (0.6%), a wider cell (where the site was the same) by 0.01 eV (0.6%), and more held layers by 0.13 eV (7.0%), where the percentages are of those energies' mean size.", "method": "Plane-wave PAW DFT in our DFT code. rev-vdW-DF2 made the structures and vibrations, from starts that learned potentials proposed, and r²SCAN+rVV10, optB88-vdW and RPBE are single points on those structures. optB88-vdW is close kin to rev-vdW-DF2, so their agreement shows little, and RPBE has no dispersion, so it binds large fragments too weakly. A star marks what is adsorbed. Each fragment is alone in its cell on a clean face, where a film that grows is crowded and rough. Energies are electronic, with no zero-point energy unless they say so. The slab is Ru80, with its lowest 40 atoms held, in a cell of 1.35 nm² by 25 Å, with a dipole correction. Its k-mesh is 2×2 shifted for structures and 3×3 for energies, which are extrapolated from a Gaussian smearing of 0.2 eV. Each energy had a search for lower electronic states. rev-vdW-DF2's also tested for a magnet, and the other methods have spin only where it found one. Wavenumbers are with the slab held still, so by the reduced mass the stretch of a bond to one of its atoms is too low, by up to about half where that atom is much the lighter. Reactants and products are each at their lowest found, and apart, from runs that aren't among those timed here. Free molecules and solids were relaxed in rev-vdW-DF2 too, in cells and meshes of their own, and each method has one cutoff for them and the slab. Atoms count as bonded within 1.22 times the sum of their covalent radii plus 0.1 Å, and hollows of different stacking aren't told apart.", "search": "The learned potential PET-MAD began 18 scans and 40 guesses with the bonds half made, and refined the lowest, which it also tried at 24 other places. Another learned potential climbed from 32 copies of the lowest tops. DFT tried 4 of the lowest paths, and a lower one may exist. Moves between sites and conformers are taken to be faster than the step. One calculator jumped between all these structures, which is the likely cause of any warning on its trajectory's energy.", "known_errors": ["Against 15 barriers of small molecules on Ru, Rh, Ir and NiAl, derived from measurements (three are those of functionals that match molecular beams, one of them RPBE), the mean absolute error was 0.41 eV (46% of the mean size) in rev-vdW-DF2, 0.50 (55%) in r²SCAN+rVV10, 0.35 (39%) in optB88-vdW and 0.16 (18%) in RPBE. On average rev-vdW-DF2 put the 7 from the gas 0.56 eV (77%) too low, the 5 splittings on the surface 0.29 eV (31%) too low and the 3 recombinations 0.28 eV (22%) too high. In rev-vdW-DF2, 29 differences between them of over 0.2 eV (0.87 on average) were 58% off, and 86% had the right sign. So rev-vdW-DF2 missed our pass mark (0.2 eV and 25%, with differences under 50% off and 85% right in sign). RPBE met it. Trends between faces are barely tested. No measured case had a halogen, a precursor or a large ligand, or was on Mo or a silicide.", "A random 162 steps were searched again on PET-MAD alone, about three times as hard and from another seed. In rev-vdW-DF2 its top was over 0.1 eV lower (about 14% of a typical barrier) in 24, and that much higher in 11. Only 10 of the lower ones were converged saddles that lead to the products, and those were at most 0.5 eV lower.", "As a test of the program alone, VASP made r²SCAN+rVV10 single points on the same structures for 1099 steps of smaller fragments without spin. Its barriers differed from our DFT code's by a mean 0.004 eV (0.6% of their mean size), and by at most 0.03."], "outcome": "The top is a saddle that was converged on DFT's forces, with a negative curvature along its mode. DFT relaxations from its two sides gave the structures before and after it. Those could stop at 0.05 eV/Å, so either may be a shelf and no true minimum.", "top_above_the_reactants_eV": {"rev-vdW-DF2": 0.22, "r²SCAN+rVV10": 0.24, "optB88-vdW": 0.25, "RPBE": 0.23, "range": "0.03 eV, 13% of their mean size (0.03 eV without RPBE)"}, "top_above_the_free_molecule_eV": {"rev-vdW-DF2": -1.95, "r²SCAN+rVV10": -2.34, "optB88-vdW": -1.85, "RPBE": -0.27, "range": "2.07 eV, 129% of their mean size (0.49 eV without RPBE)", "signs": "agree"}, "reaction_energy_eV": {"rev-vdW-DF2": -0.43, "r²SCAN+rVV10": -0.46, "optB88-vdW": -0.44, "RPBE": -0.41, "range": "0.05 eV, 11% of their mean size (0.03 eV without RPBE)", "signs": "agree"}, "rates": {"about": "By transition-state theory, at kT/h over the highest in free energy of the top and the two sides, with no tunnelling, diffusion or count of equivalent paths. Where two fragments meet, a constant is per site, and is to be multiplied by both coverages. The adsorbate's atoms vibrate harmonically on a rigid slab, with imaginary modes and those under 50 cm⁻¹ raised to that, which understates the entropy of what is loosely bound.", "°C": [200, 300, 400], "forward": {"rev-vdW-DF2_zero_point_change_to_the_top_eV": -0.12, "rev-vdW-DF2_prefactor_over_the_top_at_300_°C_per_s": "1.4e+13", "log10_rate_constant_per_s": {"rev-vdW-DF2": [12.0, 12.3, 12.5], "r²SCAN+rVV10": [11.8, 12.1, 12.3], "optB88-vdW": [11.6, 12.0, 12.2], "RPBE": [11.9, 12.1, 12.4], "range": [0.4, 0.3, 0.3], "range_without_RPBE": [0.4, 0.3, 0.3]}}, "backward": {"rev-vdW-DF2_zero_point_change_to_the_top_eV": 0.0, "rev-vdW-DF2_prefactor_over_the_top_at_300_°C_per_s": "7.5e+12", "log10_rate_constant_per_s": {"rev-vdW-DF2": [5.9, 7.2, 8.0], "r²SCAN+rVV10": [5.4, 6.7, 7.7], "optB88-vdW": [5.5, 6.8, 7.7], "RPBE": [6.0, 7.2, 8.1], "range": [0.6, 0.5, 0.4], "range_without_RPBE": [0.5, 0.5, 0.3]}}, "from_the_gas": {"about": "Of an ideal gas that is trapped at every collision, and then either leaves or takes this step, on 15 sites a nm².", "collisions_per_site_and_s_at_10_Pa": [8200.0, 7500.0, 6900.0], "log10_chance_per_collision": {"rev-vdW-DF2": [0.0, 0.0, 0.0], "r²SCAN+rVV10": [0.0, 0.0, 0.0], "optB88-vdW": [0.0, 0.0, 0.0], "RPBE": [-1.0, -1.6, -2.0], "range": [1.0, 1.6, 2.0], "range_without_RPBE": [0.0, 0.0, 0.0]}}}, "in_rev-vdW-DF2": {"apart": {"cyclo[C(CH2CH3)CH2CH2CH2CH]*": "H to 1 Ru (×2); C to 1 Ru (×2); C to 2 Ru", "cyclo[C(CH2CH3)CH2CH2CHCH]*": "H to 1 Ru; C to 1 Ru (×2); C to 2 Ru", "H*": "H to 2 Ru"}, "along_the_path": {"before": {"eV_against_the_top_on_the_structures_mesh": -0.22, "parting_C11–H13_Å": 1.17, "bonded": "H to 1 Ru (×2); C to 1 Ru (×2); C to 2 Ru"}, "top": {"eV_against_the_top_on_the_structures_mesh": 0.0, "parting_C11–H13_Å": 1.54, "bonded": "H to 1 Ru (×2); C to 1 Ru (×2); C to 2 Ru"}, "after": {"eV_against_the_top_on_the_structures_mesh": -0.47, "parting_C11–H13_Å": 2.5, "bonded": "H to 1 Ru; C to 1 Ru (×2); C to 2 Ru; H to 3 Ru"}}, "at_the_top": {"bonds_to_the_slab_Å": {"H2–Ru(s)": [2.01], "C8–Ru(s)": [2.11], "C9–Ru(s)": [2.28, 2.53], "C11–Ru(s)": [2.25], "H13–Ru(s)": [1.7]}, "own_bonds_Å": {"C1–C5": 1.53, "C5–C8": 1.52, "C8–C9": 1.47, "C9–C11": 1.46, "C11–C14": 1.54, "C8–C17": 1.54, "C14–C17": 1.55}, "bader_charge_e": -0.26, "bader_charges_e": {"C1": -0.04, "C5": 0.06, "C8": -0.13, "C9": -0.16, "C11": -0.1, "C14": 0.04, "C17": 0.03}, "work_function_eV": {"clean": 4.87, "with_it": 4.14}, "d_band_centre_of_the_bonded_atoms_when_clean_eV": -1.32, "largest_move_of_a_slab_atom_Å": 0.08, "wavenumbers_cm-1": "885i 45 66 91 113 147 175 183 244 308 353 384 433 478 569 607 695 751 775 823 857 887 935 959 970 1000 1019 1049 1069 1101 1144 1154 1185 1225 1243 1257 1271 1283 1314 1327 1396 1411 1419 1430 1489 1735 2537 2864 2882 2911 2912 2941 2979 2984 2985 3018 3053", "structure_Å": "C1 0.00 0.00 2.30; H2 -0.47 0.37 1.33; H3 -0.52 0.62 3.05; H4 1.07 0.25 2.36; C5 -0.26 -1.50 2.46; H6 -0.42 -1.72 3.54; H7 -1.20 -1.76 1.94; C8 0.86 -2.39 1.97; C9 0.54 -3.80 1.71; H10 -0.50 -4.14 1.67; C11 1.61 -4.69 2.17; H12 1.30 -5.54 2.79; H13 2.25 -5.71 1.20; C14 2.77 -3.81 2.67; H15 3.60 -3.81 1.94; H16 3.17 -4.18 3.62; C17 2.15 -2.40 2.81; H18 2.86 -1.60 2.54; H19 1.86 -2.23 3.86; Ru(s) 0.92 0.53 -0.11; Ru(s) 1.24 -2.18 -0.10; Ru(s) 1.47 -4.89 -0.07"}}, "notes": ["No barrier was sought between the gas and its adsorbed state."], "run_times": ["a search for a fragment's poses with the learned potential PET-MAD (99 atoms): 961 s on 16 vCPUs (Intel Xeon).", "a search for a step's saddles with the learned potential PET-MAD (99 atoms): 623 s on 16 vCPUs (AMD EPYC).", "rev-vdW-DF2 search for a saddle and its ends in our DFT code, with the learned potential PET-MAD choosing the steps, 2 runs (99 atoms): 1,301 to 1,634 s each on 16 vCPUs (AMD EPYC, Intel Xeon).", "rev-vdW-DF2 relaxation of a slab in our DFT code (80 atoms): 45 s on 16 vCPUs (AMD EPYC).", "rev-vdW-DF2 single point on a slab in our DFT code, with a search for lower electronic states, 3 runs (80 to 99 atoms): 31 to 1,889 s each on 16 vCPUs (AMD EPYC, Intel Xeon).", "r²SCAN+rVV10 single point on a slab in our DFT code, with a search for lower electronic states, 2 runs (80 to 99 atoms): 170 to 477 s each on 16 vCPUs (AMD EPYC).", "optB88-vdW single point on a slab in our DFT code, with a search for lower electronic states, 2 runs (80 to 99 atoms): 45 to 138 s each on 16 vCPUs (AMD EPYC, Intel Xeon).", "RPBE single point on a slab in our DFT code, with a search for lower electronic states, 2 runs (80 to 99 atoms): 39 to 51 s each on 16 vCPUs (AMD EPYC).", "searches for saddles and their ends with a learned potential, and not DFT (99 atoms): 24 s on one shared H100.", "rev-vdW-DF2 force constants of an adsorbate by finite differences in our DFT code, 4 runs (99 atoms): 711 to 1,652 s each on 16 vCPUs (AMD EPYC, Intel Xeon)."]}